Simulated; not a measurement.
{"formula": "CuPtAsS2", "space_group": "Cmc2_1", "property": "Bader charges", "method": {"name": "r²SCAN, with Bader's analysis of the density", "program": "our DFT code", "known_error": "In our tests on over 100 crystals, our DFT code's and VASP's mean charges of an element differed by 0.01 e in the median, and by about 0.3 e at most, in perchlorates, where our DFT code's match a calculation with all the electrons."}, "notes": ["A Bader charge is not an oxidation state: in a salt it's usually smaller, and in an alloy it also counts how the atoms share the space.", "Our own script averages the atoms' charges, and gives any maximum of the density on a bond between two like atoms of a non-metal or metalloid to those atoms.", "Electrons between the atoms, as in an electride, count as an atom's unless the density has a maximum there.", "The values leave out spin–orbit coupling.", "The remaining notes are on the crystal's structure and ground state.", "r²SCAN puts Cu's and Ag's filled d levels too high, so such a compound's gap is typically 0.6 to 1.1 eV too narrow, and can close."], "structure": {"cell": {"a": 3.767, "b": 15.83, "c": 5.87}, "sites": [["Cu", "4a", 0, 0.0514, 0], ["Pt", "4a", 0, 0.3236, -0.013], ["As", "4a", 0, 0.2673, 0.5964], ["S", "4a", 0, 0.0822, 0.3752], ["S", "4a", 0, 0.383, 0.3662]], "relaxed_in": "r²SCAN", "starting_structure": "a measured one from the Crystallography Open Database"}, "values": {"mean_charges_e": {"Cu": 0.57, "Pt": 0.05, "As": 0.54, "S": -0.58}, "mean_basin_volumes_Å3": {"Cu": 13.0, "Pt": 18.0, "As": 16.1, "S": 20.2}}, "ground_state": {"method": "r²SCAN", "program": "our DFT code", "energy_above_hull_meV_per_atom": 0, "magnetic_order": "none"}, "run_times": {"this_property": ["Our DFT code, r²SCAN single point with Bader charges (10 atoms, 560 k-points): 49 s on 4 vCPUs (AMD EPYC)."]}}